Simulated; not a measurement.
{"formula": "LaCo3Si2", "space_group": "P6/mmm", "property": "Bader charges", "method": {"name": "r²SCAN, with Bader's analysis of the density", "program": "our DFT code", "known_error": "In our tests on over 100 crystals, our DFT code's and VASP's mean charges of an element differed by 0.01 e in the median, and by about 0.3 e at most, in perchlorates, where our DFT code's match a calculation with all the electrons."}, "notes": ["A Bader charge is not an oxidation state: in a salt it's usually smaller, and in an alloy it also counts how the atoms share the space.", "Our own script averages the atoms' charges, and gives any maximum of the density on a bond between two like atoms of a non-metal or metalloid to those atoms.", "Electrons between the atoms, as in an electride, count as an atom's unless the density has a maximum there.", "The remaining notes are on the crystal's structure and ground state.", "r²SCAN puts the magnetic metals Cr, Fe and Co too low in energy beside many of their compounds, so one that has been made can seem unstable, most of all where that element is among its competing phases."], "caution": "The crystal's structure or ground state is in some doubt; see the notes after the results.", "values": {"mean_charges_e": {"La": 1.46, "Co": -0.53, "Si": 0.07}, "mean_basin_volumes_Å3": {"La": 19.2, "Co": 13.6, "Si": 12.8}}, "structure": {"cell": {"a": 5.36, "c": 3.436}, "sites": [["La", "1a", 0, 0, 0], ["Co", "3g", 0.5, 0, 0.5], ["Si", "2c", "1/3", "2/3", 0]], "relaxed_in": "r²SCAN", "starting_structure": "a calculated one from the Alexandria database"}, "ground_state": {"method": "r²SCAN", "program": "our DFT code", "energy_above_hull_meV_per_atom": 73, "magnetic_order": "none"}, "notes_on_the_results": {"notes": ["The remaining notes are on the crystal's structure and ground state.", "Another structure of this formula, one built by analogy with a form of ErCo₃Si₂, in space group Imma, lies 36 meV per atom below the crystal."]}, "run_times": {"this_property": ["Our DFT code, r²SCAN single point with Bader charges (6 atoms, 1,400 k-points): 19 s on 4 vCPUs (AMD EPYC)."]}}